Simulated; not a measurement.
{"formula": "PdSe", "space_group": "P4_2/mbc", "property": "relaxed structure and ground state", "method": {"name": "PBEsol", "program": "VASP 6.6.1", "in_general": "The crystal is relaxed with density functional theory in VASP, a plane-wave PAW code, using PBEsol, a GGA functional, with spin. DFT starts from a learned potential's guess (PET-MAD or PET-OMat) where that lies near the starting structure, and from the starting structure too where the guess goes far. A few collinear magnetic orders are tried wherever a moment survives, and the relaxation keeps the starting symmetry unless such an order lowers it. All this is at 0 K, for perfectly ordered crystals, without zero-point energy, spin–orbit coupling, a Hubbard U or long-range dispersion forces. VASP gives the energies, forces and stresses, and our own optimiser moves the atoms and the cell, with the stress corrected for the finite cutoff."}, "structure": {"cell": {"a": 11.574, "c": 7.004}, "sites": [["Pd", "8g", 0.1133, 0.6133, 0.25], ["Pd", "8h", 0.046, 0.129, 0], ["Pd", "8h", 0.2308, 0.3568, 0], ["Se", "8g", 0.4036, 0.9036, 0.25], ["Se", "16i", 0.1098, 0.8233, 0.2239]], "relaxed_in": "PBEsol", "starting_structure": "a measured one from the Crystallography Open Database", "before_relaxation": {"space_group": "P4_2/mbc", "cell": {"a": 11.565, "c": 6.998}, "sites": [["Pd", "8g", 0.1126, 0.6126, 0.25], ["Pd", "8h", 0.0451, 0.1307, 0], ["Pd", "8h", 0.2318, 0.3578, 0], ["Se", "8g", 0.4033, 0.9033, 0.25], ["Se", "16i", 0.1101, 0.823, 0.2248]]}}, "values": {"volume_Å3_per_atom": 19.55, "density_g_per_cm3": 7.87, "formation_energy_eV_per_atom": -0.331, "band_gap_eV": 0.15, "least_direct_gap_eV": 0.27, "magnetic_order": "none"}, "measured": ["Measured at 153 K: a = 11.565 Å and c = 6.998 Å (Zeitschrift für Kristallographie - New Crystal Structures 216, 485, 2001; COD 8101145). The relaxed volume is 0.2% larger. In the measured cell, the relaxed fractional coordinates put every atom within 0.03 Å of its measured place."], "notes_on_the_results": {"notes": ["Relaxed PdSe: space group P4_2/mbc, 48 atoms in the primitive cell, 19.55 Å³ per atom, 7.87 g/cm³", "Neighbours: Pd1 has 4 Se (2 at 2.43 and 2 at 2.44 Å) [PdSe₄ square, angles 81 to 94°]. Pd2 has 4 Se (2 at 2.45 and 2 at 2.47 Å) and 1 Pd at 3.17 Å [PdSe₄ square, angles 79 to 103°]. Pd3 has 4 Se (2 at 2.40 and 2 at 2.45 Å) [PdSe₄ square, angles 80 to 93°]. Se1 has 4 Pd (2 at 2.40 and 2 at 2.43 Å). Se2 has 4 Pd (1 at 2.44, 2 at 2.45 and 1 at 2.47 Å).", "Formation energy: −0.331 eV per atom, from fcc Pd (space group Fm-3m, ferromagnetic in PBEsol, unlike the real metal) and trigonal Se (space group P3_121).", "Magnetism: no moments survive from a start with parallel spins.", "Band gap (PBEsol): 0.15 eV, indirect, from Γ to a point near k = (0, 0, 0.33). At their nearest, the two edges' k-points lie 0.30 Å⁻¹ apart. The least direct gap is 0.27 eV, at a point near k = (0, 0, 0.4). Here k is in the reciprocal axes of the conventional cell."]}, "run_times": {"this_calculation": ["The learned potential PET-MAD, first guess at the structure, which DFT may not use (48 atoms): 14 s on 4 vCPUs (AMD EPYC).", "VASP, PBEsol single point, 3 runs (48 atoms): from 7.7 min (24 k-points) to 15 min (32 k-points) on 32 vCPUs, summing to 33 min.", "The learned potential PET-OMat, finite-difference Hessian to precondition DFT's relaxation (48 atoms): 13 s on 4 vCPUs (Intel Xeon).", "VASP, PBEsol relaxation (48 atoms, 12 k-points, 4 steps): 27 min on 32 vCPUs (Intel Xeon).", "VASP, PBEsol single point with band energies (48 atoms, 24 k-points, bands at 42 k-points): 30 min on 32 vCPUs (AMD EPYC).", "Together these used 48 vCPU-hours."]}}